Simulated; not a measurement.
{"conductor": "Cu (fcc)", "boundary": "Σ11 (113)[1-10] symmetric tilt boundary", "disorientation_deg": 50.5, "guest": "Ni", "series": ["The resistance that guests add to the Σ11 (113)[1-10] symmetric tilt boundary of Cu (fcc)", "The resistance that Ni adds to conductors' grain boundaries"], "method": "Landauer transmission at zero bias between two semi-infinite perfect crystals, from plane-wave PAW DFT in our DFT code, in r²SCAN, PBEsol and LAK (the meta-GGA of Lebeda, Aschebrock and Kümmel), all on one structure. The junction's potential comes from a slab of 90 atoms, with about 15 Å or more of each crystal, k-points that span 38 Å or more, a Gaussian smearing of 0.1 eV and no search for lower electronic states. Each crystal's potential comes from a bulk run of its own. The plane waves fade out smoothly around 480 eV in r²SCAN, 360 eV in PBEsol and 570 eV in LAK. The conductance per area, G, is averaged over the electrons' energies at 300 K, with the atoms at rest, and is summed over 2,138 inequivalent k-points in r²SCAN, which the program refined. With G₁ and G₂ the perfect crystals' ballistic conductances, the specific resistance is 1/G − (1/G₁ + 1/G₂)/2, a formula that takes the arriving electrons' directions to be randomised. 1 fΩ m² is 10⁻¹⁵ Ω m². Those sizes and methods are of the cell with 4.72 guests per nm². The clean boundary has the same cutoffs, in its own repeat.", "structure_found_by": "The clean boundary is flat, ordered and at 0 K. 2,376 trials on interatomic potentials, ranked by the learned potential PET-MAD, proposed its forms. r²SCAN relaxed the best in a periodic bicrystal, whose boundaries are about 12 Å apart, and this is the lowest that ended soundly, or the simplest that ties with it. It was then set between two perfect crystals at r²SCAN's lattice, which were held at the offset of that bicrystal's grains, and r²SCAN relaxed the 18 Å between them again, in a slab with about 7 Å or more of each. At 1.18 guests per nm², a learned potential proposed the guest's sites, r²SCAN relaxed 4 of them, and the lowest sound one was taken. Each denser cell starts from that site in a smaller repeat, with no new search, so it needn't be the lowest form at its coverage, and whether it would form wasn't calculated. Every cell was relaxed as a bicrystal with guests at one of its two boundaries, whose grains could part and slide, and then between perfect crystals as the clean one was. The guests are an ordered array, and not a random one. The dilute guest had no moment over 0.1 μB, so no cell has spin.", "tests": "On 15 ordered grain boundaries in 11 conductors, 25 Å of each crystal in the slab changed the resistance by at most 0.5%. Relaxing a region about 10 Å thicker around each of those boundaries changed its resistance by at most 2%. As a second code, SIESTA with TBtrans repeated 200 of our smaller ordered boundaries in PBEsol, on the same structures and by the same formula. Of those, 95 had a guest, and 183 were drawn at random. It gave no result on 2 more. Our DFT code's whole resistance differed from SIESTA's by a median 1.3%, and by at most 20%. In seven null tests, in which the guest was the host's own atom in a shaken supercell, the resistance came within 1.5% of the clean boundary's, and our margin for a real change is twice that. Without the refined run, what the guests add in the main method moved by a median 0.2% of the clean boundary's resistance, and by at most 3%, in 51 cells of 19 cases. A null test at copper's coherent twin was then 3.6% off, so without that run the margin is 7% at a boundary that reflects under a tenth.", "lab_check": "We found no usable measurement of what a known amount of an impurity adds to a boundary's resistance. On elemental metals' clean boundaries this method missed its lab check, as in earlier studies, since real polycrystals resisted up to several times as much.", "the_dilute_site": {"about": "In r²SCAN, PBEsol and RPBE, on r²SCAN's structures, scaled to each method's lattice, at a fixed length and at 0 K. A negative energy favours the boundary over the guest's lowest site in the bulk. In 20 tests, twice the area moved such an energy by about 0.04 eV on average (3 to 6% of the mean size), and by 0.2 eV at most. The lab check above isn't of these energies.", "sort": "in place of Cu", "distance_from_the_boundary's_plane_A": 3.33, "segregation_energy_eV": {"r²SCAN": 0.02, "PBEsol": 0.02, "RPBE": 0.02}}, "by_coverage": [{"guests_per_nm2": 1.18, "guests'_spacing_along_their_rows_and_between_those_A": [9.8, 8.7], "doubts": ["Some of these results are doubtful; see the notes after them."], "results": {"r²SCAN": {"specific_resistance_fOhm_m2": 0.0811, "conductance_per_fOhm_m2": 1.038, "perfect_crystal's_ballistic_conductance_per_fOhm_m2": 1.13, "percent_of_channels_reflected": 8.42, "program's_estimate_of_the_k_sum's_error_in_the_conductance_percent": 0.3}, "PBEsol": {"specific_resistance_fOhm_m2": 0.0811, "conductance_per_fOhm_m2": 1.04, "perfect_crystal's_ballistic_conductance_per_fOhm_m2": 1.14, "percent_of_channels_reflected": 8.44, "program's_estimate_of_the_k_sum's_error_in_the_conductance_percent": 0.2}, "LAK": {"specific_resistance_fOhm_m2": 0.0835, "conductance_per_fOhm_m2": 1.034, "perfect_crystal's_ballistic_conductance_per_fOhm_m2": 1.13, "percent_of_channels_reflected": 8.64, "program's_estimate_of_the_k_sum's_error_in_the_conductance_percent": 0.2}}, "clean_boundary's_specific_resistance_fOhm_m2": {"r²SCAN": 0.065, "PBEsol": 0.0651, "LAK": 0.067}, "added_resistance_fOhm_m2": {"r²SCAN": 0.016, "PBEsol": 0.016, "LAK": 0.0165}, "added_as_percent_of_the_clean": {"r²SCAN": 25, "PBEsol": 25, "LAK": 25}, "agreement": "All 3 methods with a value have it raise the resistance, by 25%.", "in_r²SCAN": {"guest's_neighbours_within_1.25_times_its_shortest_bonds_A": {"Cu": [2.49, 2.49, 2.5, 2.5, 2.5, 2.51, 2.51, 2.52, 2.52, 2.53, 2.53, 2.54]}, "widening_over_the_clean_boundary_A": -0.01, "grains'_slide_from_the_start_A": 0.0, "largest_change_in_a_distance_under_3.5_A_from_the_start_A": 0.01, "guest's_Bader_charge_e": -0.08}, "notes_on_the_results": {"doubts": ["In r²SCAN and PBEsol and LAK this cell or the clean one lacks the second, refined self-consistent run, so their difference is less sure."]}}, {"guests_per_nm2": 3.14, "guests'_spacing_along_their_rows_and_between_those_A": [5.7, 5.6], "doubts": ["Some of these results are doubtful; see the notes after them."], "results": {"r²SCAN": {"specific_resistance_fOhm_m2": 0.116, "conductance_per_fOhm_m2": 1.003, "perfect_crystal's_ballistic_conductance_per_fOhm_m2": 1.13, "percent_of_channels_reflected": 11.6, "program's_estimate_of_the_k_sum's_error_in_the_conductance_percent": 0.2}, "PBEsol": {"specific_resistance_fOhm_m2": 0.115, "conductance_per_fOhm_m2": 1.005, "perfect_crystal's_ballistic_conductance_per_fOhm_m2": 1.14, "percent_of_channels_reflected": 11.6, "program's_estimate_of_the_k_sum's_error_in_the_conductance_percent": 0.2}, "LAK": {"specific_resistance_fOhm_m2": 0.119, "conductance_per_fOhm_m2": 0.9976, "perfect_crystal's_ballistic_conductance_per_fOhm_m2": 1.13, "percent_of_channels_reflected": 11.9, "program's_estimate_of_the_k_sum's_error_in_the_conductance_percent": 0.1}}, "clean_boundary's_specific_resistance_fOhm_m2": {"r²SCAN": 0.065, "PBEsol": 0.0651, "LAK": 0.067}, "added_resistance_fOhm_m2": {"r²SCAN": 0.0507, "PBEsol": 0.05, "LAK": 0.0519}, "added_as_percent_of_the_clean": {"r²SCAN": 78, "PBEsol": 77, "LAK": 77}, "agreement": "All 3 methods with a value have it raise the resistance, by 77% to 78%.", "in_r²SCAN": {"guest's_neighbours_within_1.25_times_its_shortest_bonds_A": {"Cu": [2.49, 2.49, 2.5, 2.5, 2.5, 2.5, 2.51, 2.52, 2.52, 2.53, 2.53, 2.54]}, "widening_over_the_clean_boundary_A": -0.04, "grains'_slide_from_the_start_A": 0.01, "largest_change_in_a_distance_under_3.5_A_from_the_start_A": 0.06, "guest's_Bader_charge_e": -0.09}, "notes_on_the_results": {"doubts": ["In r²SCAN and PBEsol and LAK this cell or the clean one lacks the second, refined self-consistent run, so their difference is less sure."]}}, {"guests_per_nm2": 4.72, "guests'_spacing_along_their_rows_and_between_those_A": [4.4, 4.8], "doubts": ["Some of these results are doubtful; see the notes after them."], "results": {"r²SCAN": {"specific_resistance_fOhm_m2": 0.132, "conductance_per_fOhm_m2": 0.9865, "perfect_crystal's_ballistic_conductance_per_fOhm_m2": 1.13, "percent_of_channels_reflected": 13.0, "program's_estimate_of_the_k_sum's_error_in_the_conductance_percent": 0.2}, "PBEsol": {"specific_resistance_fOhm_m2": 0.131, "conductance_per_fOhm_m2": 0.9891, "perfect_crystal's_ballistic_conductance_per_fOhm_m2": 1.14, "percent_of_channels_reflected": 13.0, "program's_estimate_of_the_k_sum's_error_in_the_conductance_percent": 0.2}, "LAK": {"specific_resistance_fOhm_m2": 0.136, "conductance_per_fOhm_m2": 0.9808, "perfect_crystal's_ballistic_conductance_per_fOhm_m2": 1.13, "percent_of_channels_reflected": 13.3, "program's_estimate_of_the_k_sum's_error_in_the_conductance_percent": 0.2}}, "clean_boundary's_specific_resistance_fOhm_m2": {"r²SCAN": 0.065, "PBEsol": 0.0651, "LAK": 0.067}, "added_resistance_fOhm_m2": {"r²SCAN": 0.067, "PBEsol": 0.066, "LAK": 0.069}, "added_as_percent_of_the_clean": {"r²SCAN": 103, "PBEsol": 101, "LAK": 103}, "agreement": "All 3 methods with a value have it raise the resistance, by 101% to 103%.", "in_r²SCAN": {"guest's_neighbours_within_1.25_times_its_shortest_bonds_A": {"Cu": [2.48, 2.49, 2.5, 2.5, 2.5, 2.51, 2.51, 2.52, 2.53, 2.53, 2.53, 2.55]}, "widening_over_the_clean_boundary_A": -0.06, "grains'_slide_from_the_start_A": 0.02, "largest_change_in_a_distance_under_3.5_A_from_the_start_A": 0.05, "guest's_Bader_charge_e": -0.08}, "notes_on_the_results": {"doubts": ["In r²SCAN and PBEsol and LAK this cell or the clean one lacks the second, refined self-consistent run, so their difference is less sure."]}}], "the_boundary": {"about": "In r²SCAN, for the clean boundary in the periodic bicrystal. A bond joins atoms within 3.05 Å. An atom is disturbed if its neighbours lie, as a root mean square, over a tenth of the shortest bond from their places in either grain.", "lattice_constants_A": [3.576, 3.576, 3.576], "energy_J_m2": 0.348, "excess_volume_A3_per_A2": 0.14, "repeat's_area_A2": 10.6, "the_boundary's_plane_is": "a mirror", "disturbed_atoms_per_nm2": 28.3, "net_bonds_missing_per_nm2": 9.4, "shortest_distances_A": {"bicrystal": {"Cu–Cu": 2.39}, "bulk": {"Cu–Cu": 2.53}}}, "structure_at_4.72_guests_per_nm2": {"guest's_place_among_the_atoms_between_counted_from_0": 11, "repeat_in_the_plane_A": [[5.0567, 0.0, 0.0], [-1.2642, 4.1928, 0.0]], "lower_crystal": {"fills_the_heights_below_A": 2.777, "vectors_A": [[-2.5284, 0.0, 0.0], [1.2642, -4.1928, 0.0], [1.2642, -1.9058, 1.0781]], "atoms_A": [["Cu", 1.9, 0.952, 5.472]]}, "atoms_between_A": [["Cu", 0.636, 0.57, 3.31], ["Cu", 3.164, 0.57, 3.311], ["Cu", 0.636, 2.856, 4.395], ["Cu", 3.164, 2.856, 4.392], ["Cu", 1.9, 0.947, 5.468], ["Cu", 4.429, 0.948, 5.465], ["Cu", -0.633, 3.234, 6.547], ["Cu", 1.905, 3.233, 6.55], ["Cu", 0.631, 1.325, 7.626], ["Cu", 3.169, 1.337, 7.631], ["Cu", 0.637, 3.624, 8.668], ["Ni", 3.164, 3.624, 8.668], ["Cu", 4.424, 1.727, 9.771], ["Cu", 1.905, 1.739, 9.777], ["Cu", -0.633, 4.007, 10.775], ["Cu", 1.906, 4.008, 10.78], ["Cu", 0.636, 2.091, 11.978], ["Cu", 3.163, 2.089, 11.982], ["Cu", -0.627, 4.01, 13.168], ["Cu", 1.895, 4.01, 13.173], ["Cu", 4.427, 1.735, 14.185], ["Cu", 1.898, 1.733, 14.187], ["Cu", 3.163, 3.637, 15.3], ["Cu", 0.634, 3.636, 15.307], ["Cu", 3.163, 1.354, 16.358], ["Cu", 0.633, 1.353, 16.358], ["Cu", 1.899, 3.256, 17.448], ["Cu", -0.632, 3.255, 17.448], ["Cu", 1.897, 0.972, 18.523], ["Cu", 4.426, 0.971, 18.522], ["Cu", 0.633, 2.879, 19.599], ["Cu", 3.162, 2.879, 19.601], ["Cu", 0.633, 0.594, 20.682], ["Cu", 3.161, 0.594, 20.68]], "upper_crystal": {"fills_the_heights_above_A": 21.216, "vectors_A": [[2.5284, 0.0, 0.0], [-1.2642, 4.1928, 0.0], [-1.2642, 1.9058, 1.0781]], "atoms_A": [["Cu", 1.897, 3.263, 17.443]]}}, "notes_on_the_results": {"doubts": ["In r²SCAN the guest hardly binds to this boundary, if at all, so it wouldn't gather there. Its site lies 3.3 Å from the plane, inside a grain."]}, "run_times": ["r²SCAN relaxation between two leads, in our DFT code (29 atoms): 22 s on 16 vCPUs (AMD EPYC).", "r²SCAN relaxation of a bicrystal and its third vector, in our DFT code, 2 runs (176 atoms): 28 to 486 s each on 32 vCPUs (AMD EPYC, Intel Xeon).", "r²SCAN relaxation between two leads, in our DFT code, 3 runs (58 to 232 atoms): 55 to 437 s each on 32 vCPUs (AMD EPYC, Intel Xeon).", "r²SCAN transmission in our DFT code (360 atoms): 1,005 s on one H100.", "PBEsol transmission in our DFT code (360 atoms): 903 s on one H100.", "LAK transmission in our DFT code (360 atoms): 1,241 s on one H100.", "r²SCAN transmission in our DFT code (45 atoms): 320 s on 16 vCPUs (AMD EPYC).", "PBEsol transmission in our DFT code (45 atoms): 476 s on 16 vCPUs (Intel Xeon).", "LAK transmission in our DFT code (45 atoms): 633 s on 16 vCPUs (AMD EPYC).", "r²SCAN relaxation of a bicrystal and its third vector, in our DFT code, 4 runs (44 to 66 atoms): 24 to 97 s each on 16 vCPUs (AMD EPYC).", "r²SCAN transmission in our DFT code, 2 runs (90 to 135 atoms): 1,009 to 2,661 s each on 32 vCPUs (AMD EPYC).", "PBEsol transmission in our DFT code, 2 runs (90 to 135 atoms): 2,082 to 4,271 s each on 32 vCPUs (AMD EPYC 9755, Intel Xeon).", "LAK transmission in our DFT code, 2 runs (90 to 135 atoms): 1,616 to 6,206 s each on 32 vCPUs (Intel Xeon)."]}